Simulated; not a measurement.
{"formula": "Ni6IrZn5", "space_group": "Immm", "property": "orbital make-up of the electronic states", "method": {"name": "r²SCAN, with Löwdin's projections of the states", "program": "our DFT code", "known_error": "In our tests on 61 crystals, our DFT code and VASP agreed within 0.05 eV on a centre and 1 point on a share nine times in ten, but another choice of orbitals often changes a share by 10 to 60% of itself, and typically moves a centre by 0.1 eV, or by 0.3 for an early metal's d and 0.7 for a metal's p."}, "notes": ["Our DFT code projects the states on free atoms' orbitals, made orthogonal by Löwdin's method, and our own script averages over energy, so counts and shares are approximate.", "A shell's centre is the mean energy of the middle 80% of its filled states, over all its element's atoms, and its marks are the means around their 10% and 90% points. Its count includes its share of the bonds, so a formally empty shell has one too.", "In our tests against measurement (in arXiv:1505.05245 and arXiv:2007.11150), r²SCAN put the d states of Zn and Cd 1.6 to 3.2 eV too high.", "Energies are from the Fermi level, and states are counted down to −12 eV, or −17 for Zn 3d. A shell may have gaps between its marks, so its centre is a mean and needn't be a level. Weight in a distant band can pull a mark far out, and the centre too.", "Densities of states are of both spins, and are converged to about 5%, except beside narrow peaks and in dips. Those at the Fermi level are averaged over about 0.1 eV, so beside a steep edge they take in its tail.", "The rest of the states lies in shells that aren't named, such as most elements' outer s, or in no orbital, as between the atoms. Most metals' empty p shells aren't projected on, so their neighbours' counts and shares take in part of that weight.", "These states are calculated without spin–orbit coupling, which would split Ir 5d."], "structure": {"cell": {"a": 3.757, "b": 6.767, "c": 11.102}, "sites": [["Ni", "4g", 0, 0.2583, 0], ["Ni", "8l", 0, 0.2429, 0.3329], ["Ir", "2b", 0, 0.5, 0.5], ["Zn", "2c", 0.5, 0.5, 0], ["Zn", "4i", 0, 0, 0.1624], ["Zn", "4j", 0.5, 0, 0.3306]], "relaxed_in": "r²SCAN", "starting_structure": "a calculated one from the Alexandria database"}, "values": {"filled_shells": {"Ni 3d": {"electrons_per_atom": 9.0, "centre_eV": -1.72, "lower_mark_eV": -3.5, "upper_mark_eV": -0.6}, "Ir 5d": {"electrons_per_atom": 8.3, "centre_eV": -3.02, "lower_mark_eV": -5.5, "upper_mark_eV": -0.4}, "Zn 3d": {"electrons_per_atom": 10.0, "centre_eV": -7.38, "lower_mark_eV": -7.9, "upper_mark_eV": -6.7}}, "states_at_the_fermi_level_per_eV_per_atom": 0.63, "mean_states_per_eV_per_atom_in_ranges_from_the_fermi_level": {"−1.5 to 0 eV": 1.63, "−0.3 to 0 eV": 0.75, "0 to 0.3 eV": 0.52, "0 to 1.5 eV": 0.4}, "shares_at_the_fermi_level_percent": {"Ni 3d": 60, "Ir 5d": 21, "Zn 3d": 1, "the rest": 18}, "states_at_the_fermi_level_per_eV_per_atom_of_its_element": {"Ni 3d": 0.76, "Ir 5d": 1.6, "Zn 3d": 0.014}}, "ground_state": {"method": "r²SCAN", "program": "our DFT code", "energy_above_hull_meV_per_atom": 40, "magnetic_order": "none"}, "notes_on_the_results": {"notes": ["Within 1.5 eV of the Fermi level the density of states, per eV and atom and averaged over about 0.1 eV, is highest (3.04) at −1.15 eV. It stays above half of that from −1.38 to −0.78 eV. Within 1.5 eV of the Fermi level it is lowest (0.30) at the upper end of that range."]}, "run_times": {"this_property": ["Our DFT code, r²SCAN single point with density of states (12 atoms, 11×11×11 k-mesh, 20×20×20 k-mesh for the density of states): 73 s on 16 vCPUs (AMD EPYC)."]}}